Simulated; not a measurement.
{"formula": "Zr6Co16Si7", "space_group": "Fm-3m", "property": "altermagnetism and spin splitting", "method": {"name": "r²SCAN", "program": "dft", "known_error": "Its classing of a given order agreed with a second analysis for all 137 antiferromagnets in our tests, so it is as sure as the calculated order and structure."}, "notes": ["The remaining notes are on the crystal's structure and ground state.", "r²SCAN can give a metal moments that are too large, or that the real one lacks, and can choose the wrong order."], "values": {"is_altermagnet": false, "largest_spin_moment_within_a_sphere_μB": 1.22, "best_other_order_less_best_altermagnet_meV_per_magnetic_atom": -70}, "structure": {"cell": {"a": 11.376}, "sites": [["Zr", "24e", 0.291, 0, 0], ["Co", "32f", 0.12, 0.12, 0.12], ["Co", "32f", 0.3265, 0.3265, 0.3265], ["Si", "4a", 0, 0, 0], ["Si", "24d", 0, 0.25, 0.25]], "relaxed_in": "r²SCAN", "starting_structure": "a calculated one from the Materials Project"}, "ground_state": {"method": "r²SCAN", "program": "dft", "energy_above_hull_meV_per_atom": 0, "magnetic_order": "antiferromagnetic"}, "notes_on_the_results": {"notes": ["In the calculated order, spins are parallel out to 2.50 Å, and opposed in all of the Co1–Co1 pairs at 2.73 Å and in none at 3.86 Å. An element's sites are numbered as they come in the structure. The real crystal's pattern can be another.", "It isn't an altermagnet, since an inversion takes one spin's atoms to the other's, which makes the two spins' bands the same at every k-point. Of the orders that were searched, the best altermagnet lies 70 meV per Co higher. That compares the best order of each sort on the structure and k-points of the search's rougher runs, and so leaves out what each gains by relaxing."]}}